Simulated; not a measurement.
{"formula": "ZnTeI", "space_group": "C2/m", "property": "orbital make-up of the electronic states", "method": {"name": "r²SCAN+rVV10, with Löwdin's projections of the states", "program": "our DFT code", "known_error": "In our tests on 61 crystals, our DFT code and VASP agreed within 0.05 eV on a centre and 1 point on a share nine times in ten, but another choice of orbitals often changes a share by 10 to 60% of itself, and typically moves a centre by 0.1 eV, or by 0.3 for an early metal's d and 0.7 for a metal's p."}, "notes": ["Our DFT code projects the states on free atoms' orbitals, made orthogonal by Löwdin's method, and our own script averages over energy, so counts and shares are approximate.", "A shell's centre is the mean energy of the middle 80% of its filled states, over all its element's atoms, and its marks are the means around their 10% and 90% points. Its count includes its share of the bonds, so a formally empty shell has one too.", "In our tests against measurement (in arXiv:1505.05245 and arXiv:2007.11150), r²SCAN put the d states of Zn and Cd 1.6 to 3.2 eV too high.", "Energies are from the valence-band top, and states are counted down to −17 eV. A shell may have gaps between its marks, so its centre is a mean and needn't be a level. Weight in a distant band can pull a mark far out, and the centre too.", "The shares of the highest filled and the lowest empty state are means over any states that are degenerate with them. Those within 0.3 eV can differ, since a flatter band nearby can outweigh that state.", "The rest of the states lies in shells that aren't named, such as most elements' outer s, or in no orbital, as between the atoms. Most metals' empty p shells aren't projected on, so their neighbours' counts and shares take in part of that weight.", "These states are calculated without spin–orbit coupling, which would split I 5p and Te 5p.", "The remaining notes are on the crystal's structure and ground state.", "The gap in r²SCAN+rVV10 is typically 20 to 30% too narrow, by our tests."], "structure": {"cell": {"a": 12.722, "b": 4.239, "c": 7.41, "beta": 95.77}, "sites": [["Zn", "4i", 0.0553, 0, 0.2907], ["Te", "4i", 0.401, 0, 0.9004], ["I", "4i", 0.1444, 0, 0.6299]], "relaxed_in": "r²SCAN+rVV10", "starting_structure": "a calculated one from the Alexandria database"}, "values": {"filled_shells": {"Zn 3d": {"electrons_per_atom": 10.0, "centre_eV": -6.92, "lower_mark_eV": -7.0, "upper_mark_eV": -6.8}, "Te 5s": {"electrons_per_atom": 1.9, "centre_eV": -11.04, "lower_mark_eV": -12.3, "upper_mark_eV": -7.2}, "Te 5p": {"electrons_per_atom": 4.5, "centre_eV": -2.45, "lower_mark_eV": -5.3, "upper_mark_eV": -0.8}, "I 5p": {"electrons_per_atom": 5.5, "centre_eV": -2.49, "lower_mark_eV": -4.8, "upper_mark_eV": -1.1}}, "shares_within_0.3_eV_of_the_valence_band_top_percent": {"Te 5p": 79, "I 5p": 13, "Zn 3d": 3, "the rest": 5}, "shares_within_0.3_eV_of_the_conduction_band_bottom_percent": {"Te 5p": 80, "Te 5s": 4, "I 5p": 2, "the rest": 13}, "shares_of_the_highest_filled_state_percent": {"Te 5p": 80, "I 5p": 14, "Zn 3d": 3, "the rest": 3}, "shares_of_the_lowest_empty_state_percent": {"Te 5p": 72, "Te 5s": 7, "the rest": 20}}, "ground_state": {"method": "r²SCAN+rVV10", "program": "our DFT code", "energy_above_hull_meV_per_atom": 28, "magnetic_order": "none"}, "run_times": {"this_property": ["Our DFT code, r²SCAN+rVV10 single point with density of states (6 atoms, 144 k-points, 1,568-point k-mesh for the density of states): 26 s on 16 vCPUs (Intel Xeon)."]}}